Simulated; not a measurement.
{"material": "Cmmm Nb₅B₆(010) on Im-3m Nb(110)", "family": "joints between two conductors", "design": {"substrate": "Nb", "film": "Nb5B6", "fit": 1}, "method": "One abrupt interface between two stoichiometric slabs in vacuum, at 0 K, with the film strained to the substrate. Indices are on the axes of each space group's standard setting. Each crystal was relaxed beforehand in r²SCAN+rVV10 in VASP. The learned potential PET-MAD ranked its faces and endings, and with D3 chose the arrangement, and but for magnetic metals and some other magnets set the film's thinning and inner displacements and each slab's far face, which DFT holds as they are. r²SCAN+rVV10 in our DFT code (PAW, 480 eV, dipole correction) relaxed up to 6 Å on each side of the interface, and the same atoms of each slab alone, for up to three pairs of endings. The values are those of the pair with the highest work of separation less the cost of its two cuts, which is the potential's less what the bare slabs gain in DFT.", "check_against_measurements": {"summary": "The works were compared with published values for 30 pairs. The 6 pairs of solid elements, whose values rest on estimated surface energies, were 0.27 J/m² off (root mean square), but the 24 of a metal on a carbide, nitride or boride, mostly measured as liquid drops and then raised by 28% (the median by which the solid metals' calculated surface energies exceed their liquids' measured surface tensions), were 1.3 J/m² too high on average, and their differences hardly beat predicting none (1.15 against 1.26 J/m²). The work functions of 41 faces, nearly all of elements, were 0.31 eV off, and 0.11 eV too low on average. Works between other compounds, and the distance, are unchecked. About a fifth of the library was added after this comparison: most of its magnets, ordered alloys and semimetals, every crystal of over 24 atoms, and those with Pr, Nd or a noble gas.", "properties": {"work of separation": {"bar": "missed, with an error in a change of 1.18 J/m², against a bar of 0.45 and 1.44 for predicting no change", "least_change_taken_as_resolved": "1.45 J/m²"}, "contact potential": {"bar": "missed, with an error in a change of 0.41 eV, against a bar of 0.30 and 0.82 for predicting no change", "least_change_taken_as_resolved": "0.45 eV"}}}, "warnings": ["Nothing tests how far the two crystals would react in time, or whether this interface could be grown. Other faces, endings or oxygen contents can give very different values."], "substrate": {"formula": "Nb", "space_group": "Im-3m", "lattice_lengths_A": [3.294, 3.294, 3.294], "face": "(110)", "cells_in_the_ending": 1, "outer_planes_before_relaxing": "Nb, Nb at 2.3 Å", "bare_work_function_eV": 4.68}, "film": {"formula": "Nb5B6", "space_group": "Cmmm", "lattice_lengths_A": [3.152, 22.757, 3.299], "face": "(010)", "cells_in_the_ending": 1, "outer_planes_before_relaxing": "Nb, B at 0.7 Å, B at 1.7 Å, Nb at 2.6 Å", "on_the_relaxed_bare_face": "each element's outermost atom lies at a depth of 0.0 Å for Nb and 0.7 Å for B", "note": "The lattice lengths are the unstrained crystal's, and the bare levels the strained film's.", "bare_work_function_eV": 4.14}, "fit": "3 cells of Nb₅B₆(010) on 4 of Nb(110), with [001] along [001], in 30.7 Å² and 86 atoms; the film is strained by −0.1% and −1.5% in the plane and +0.5% along its normal", "values": {"work_of_separation_J_per_m2": 4.35, "shortest_distance_across_A": 2.67, "contact_potential_eV": -0.55}, "standard_errors": {"work_of_separation_J_per_m2": 0.01, "shortest_distance_across_A": 0.01}, "definitions": {"work_of_separation_J_per_m2": "The energy to part the interface into two relaxed slabs, with the film still strained.", "shortest_distance_across_A": "The shortest distance between an atom of the substrate and one of the film.", "contact_potential_eV": "The film's work function less the substrate's, on the bare faces that join.", "standard_errors": "Rough allowances for tied endings, a field in a slab, charge in r²SCAN's bands or a semimetal's gap on the k-mesh. They aren't statistical, and leave out the method's own error."}, "search": ["the learned potential PET-MAD, with D3's dispersion, relaxed 32 placings of 2 pairs of endings, and has a work of separation of 4.42 J/m² for this one", "Nb₅B₆ ends, before relaxing and in one cell of its face, in Nb, B at 0.7 Å, B at 1.7 Å, Nb at 2.6 Å"], "other_endings": ["in the same DFT with Nb₅B₆ ending in Nb, B at 0.7 Å, B at 1.8 Å, Nb at 2.5 Å, which ranks 0.02 J/m² behind: contact potential −0.54 eV and work of separation 4.32 J/m², with a bare work function of 4.14 eV for Nb₅B₆ and Nb–Nb nearest across (its joined cell's furthest atom, of Nb, moved 0.41 Å)", "another pair of endings ties with the first, in this ranking or in the potential's alone, so its values could have come first"], "bonding": "shortest distance across 2.67 Å (Nb–Nb, the film's atom first); contacts within 1.17 times their covalent radii and 0.7 Å of both atoms' shortest: Nb–Nb 29.3 per nm² at 2.67–3.39 Å, B–Nb 3.3 per nm² at 2.88 Å", "structure": {"cell_A": [[1.902, 2.69, 0.0], [-7.608, 5.379, 0.0], [0.0, 0.0, 46.08]], "symbols": "Nb Nb Nb Nb Nb Nb Nb Nb Nb Nb Nb Nb Nb Nb Nb Nb Nb Nb Nb Nb Nb B B Nb Nb B B Nb B B Nb Nb B B Nb Nb B B Nb B B Nb Nb B B Nb Nb B B Nb B B Nb Nb B B Nb Nb B B Nb B B Nb Nb B B Nb Nb B B Nb B B Nb Nb B B Nb Nb B B Nb B B Nb", "substrate_atoms": 20, "positions_from_the_learned_potential_A": [[-1.9, 5.38, 6.77], [-2.86, 4.03, 9.0], [-1.9, 5.38, 11.35], [-2.84, 3.96, 13.61], [-3.85, 2.73, 15.85], [-4.76, 5.38, 6.77], [-3.81, 6.72, 9.0], [-4.75, 5.38, 11.35], [-5.7, 4.12, 13.59], [-4.66, 5.41, 15.79], [-5.71, 8.07, 6.77], [0.95, 1.34, 9.0], [0.0, 0.0, 11.35], [0.94, 1.41, 13.75], [-7.35, 5.52, 16.22], [-0.95, 2.69, 6.77], [-0.0, 4.03, 9.0], [-0.95, 2.69, 11.35], [0.0, 3.96, 13.76], [-1.2, 2.47, 16.19], [-1.76, 2.16, 39.31], [-2.08, 4.4, 38.55], [-3.35, 5.3, 37.58], [-3.03, 3.06, 36.81], [-0.81, 3.51, 34.98], [-3.03, 3.06, 34.24], [-1.76, 2.16, 33.28], [-2.08, 4.4, 32.37], [-4.3, 3.96, 31.47], [-3.03, 3.06, 30.51], [-0.81, 3.51, 29.76], [-3.03, 3.06, 27.93], [-0.81, 3.51, 27.17], [-2.08, 4.4, 26.14], [-1.76, 2.16, 25.38], [-2.08, 4.4, 23.55], [-1.76, 2.16, 22.82], [-3.03, 3.06, 21.87], [-0.82, 3.51, 20.96], [-3.04, 3.05, 20.04], [-4.3, 3.96, 19.17], [-2.11, 4.39, 18.34], [-4.3, 3.96, 39.31], [-4.62, 6.2, 38.55], [-5.88, 7.09, 37.58], [-5.57, 4.85, 36.81], [-3.35, 5.3, 34.98], [-5.57, 4.85, 34.24], [-4.3, 3.96, 33.28], [-4.61, 6.2, 32.37], [-6.83, 5.75, 31.47], [-5.57, 4.85, 30.51], [-3.35, 5.3, 29.76], [-5.57, 4.85, 27.93], [-3.35, 5.3, 27.17], [-4.62, 6.2, 26.14], [-4.3, 3.96, 25.38], [-4.62, 6.2, 23.55], [-4.3, 3.96, 22.82], [-5.57, 4.85, 21.87], [-3.35, 5.3, 20.96], [-5.57, 4.86, 20.04], [-6.82, 5.76, 19.12], [-4.59, 6.21, 18.35], [-6.84, 5.75, 39.31], [0.46, 2.61, 38.55], [-0.81, 3.51, 37.58], [-0.49, 1.27, 36.81], [-5.88, 7.09, 34.98], [-0.5, 1.27, 34.24], [-6.83, 5.75, 33.28], [0.46, 2.61, 32.37], [-1.76, 2.16, 31.47], [-0.49, 1.27, 30.51], [-5.88, 7.09, 29.76], [-0.49, 1.27, 27.93], [-5.88, 7.09, 27.17], [0.46, 2.61, 26.14], [-6.84, 5.75, 25.38], [0.46, 2.61, 23.55], [-6.83, 5.75, 22.82], [-0.5, 1.27, 21.87], [-5.88, 7.1, 20.96], [-0.5, 1.27, 20.06], [-1.78, 2.15, 19.13], [0.45, 2.62, 18.39]], "relaxed_positions_A": [[-1.9, 5.38, 6.77], [-2.86, 4.03, 9.0], [-1.9, 5.38, 11.35], [-2.8, 4.01, 13.61], [-3.85, 2.91, 15.88], [-4.76, 5.38, 6.77], [-3.81, 6.72, 9.0], [-4.75, 5.38, 11.35], [-5.69, 4.15, 13.55], [-4.64, 5.55, 15.71], [-5.71, 8.07, 6.77], [0.95, 1.34, 9.0], [0.0, 0.0, 11.35], [0.89, 1.42, 13.67], [-7.39, 5.54, 16.1], [-0.95, 2.69, 6.77], [-0.0, 4.03, 9.0], [-0.95, 2.69, 11.35], [-0.03, 3.98, 13.72], [-1.27, 2.45, 16.27], [-1.69, 2.14, 39.33], [-2.0, 4.38, 38.57], [-3.27, 5.28, 37.6], [-2.95, 3.04, 36.83], [-0.74, 3.49, 35.0], [-2.96, 3.04, 34.26], [-1.69, 2.14, 33.3], [-2.0, 4.38, 32.4], [-4.22, 3.93, 31.49], [-2.95, 3.04, 30.53], [-0.74, 3.49, 29.78], [-2.95, 3.04, 27.96], [-0.74, 3.49, 27.2], [-2.0, 4.38, 26.17], [-1.69, 2.14, 25.41], [-2.0, 4.38, 23.58], [-1.69, 2.14, 22.82], [-2.95, 3.04, 21.87], [-0.74, 3.48, 20.96], [-2.95, 3.04, 20.03], [-4.22, 3.93, 19.15], [-2.02, 4.37, 18.32], [-4.22, 3.94, 39.33], [-4.54, 6.17, 38.57], [-5.81, 7.07, 37.6], [-5.49, 4.83, 36.83], [-3.27, 5.28, 35.0], [-5.49, 4.83, 34.26], [-4.22, 3.93, 33.3], [-4.54, 6.18, 32.4], [-6.76, 5.73, 31.49], [-5.49, 4.83, 30.53], [-3.27, 5.28, 29.78], [-5.49, 4.83, 27.96], [-3.27, 5.28, 27.2], [-4.54, 6.18, 26.17], [-4.22, 3.93, 25.41], [-4.54, 6.18, 23.58], [-4.22, 3.93, 22.82], [-5.49, 4.83, 21.87], [-3.27, 5.28, 20.97], [-5.49, 4.83, 20.02], [-6.74, 5.73, 19.12], [-4.52, 6.19, 18.3], [-6.76, 5.73, 39.33], [0.53, 2.59, 38.57], [-0.74, 3.49, 37.6], [-0.42, 1.24, 36.83], [-5.81, 7.07, 35.0], [-0.42, 1.24, 34.26], [-6.76, 5.73, 33.3], [0.53, 2.59, 32.4], [-1.69, 2.14, 31.49], [-0.42, 1.24, 30.53], [-5.81, 7.07, 29.78], [-0.42, 1.24, 27.96], [-5.81, 7.07, 27.2], [0.53, 2.59, 26.17], [-6.76, 5.73, 25.41], [0.53, 2.59, 23.58], [-6.76, 5.73, 22.82], [-0.42, 1.24, 21.87], [-5.8, 7.07, 20.96], [-0.41, 1.25, 20.04], [-1.69, 2.13, 19.11], [0.55, 2.59, 18.36]], "largest_force_eV_per_A": 0.05}, "run_times": ["structure search with the learned potential PET-MAD and D3 (86 atoms): 88 s on 16 vCPUs (AMD EPYC).", "r²SCAN+rVV10 relaxation of a slab in our DFT code, 5 runs (20 to 86 atoms): 21 to 530 s each on 16 vCPUs (AMD EPYC, Intel Xeon).", "r²SCAN+rVV10 single point of a slab in our DFT code, 5 runs (20 to 86 atoms): 14 to 498 s each on 16 vCPUs (AMD EPYC, Intel Xeon)."]}